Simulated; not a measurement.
{"formula": "CaPtGe2", "space_group": "Cmcm", "property": "surface energy and work function", "of": {"face": "(0 0 1)", "termination": "half a plane of CaGe2, with Ge at 1.32 Å beneath it as cut"}, "method": {"name": "r²SCAN on a slab", "program": "dft", "known_error": "In our r²SCAN tests, work functions were 0.2 eV too low on average and up to 0.7 (37 faces of 16 crystals), and five elements' mean surface energies within 21% of measurement; compounds' are untested."}, "notes": ["The surface stress is rough: in our test on one face of a metal, it went from 0.8 to 1.9 N/m with the mesh and the thickness.", "The cut leaves half of one plane on each side, and a face that ends in a whole plane can have very different values.", "The cut breaks 22.5 Ca–Ge (3.01 to 3.38 Å), 8.4 Ca–Pt (3.25 to 3.26 Å), 5.6 Pt–Ge (2.48 to 2.53 Å), 2.8 Ca–Ca (3.90 Å) and 2.8 Ge–Ge (2.63 Å) bonds per nm², for the two new faces together.", "The slab is bare and stoichiometric. A learned potential (PET-OMat) chose its cut and starting positions, from which r²SCAN relaxed it. A reconstruction may have been missed, and no other thickness was tried.", "The values leave out spin–orbit coupling."], "caution": "Some of these results are doubtful; see the notes after them.", "values": {"surface_energy_J_per_m2": 1.18, "work_function_eV": 3.58, "tensile_surface_stress_averaged_over_directions_N_per_m": 0.6, "outer_atoms_move_out_from_slab_middle_A": {"Ca": -0.13, "Ge": {"least": -0.72, "greatest": 0.24}}}, "structure": {"cell": {"a": 4.446, "b": 15.975, "c": 8.866}, "sites": [["Ca", "4a", 0, 0, 0], ["Ca", "4c", 0, 0.2012, 0.25], ["Pt", "8f", 0, 0.3511, 0.4993], ["Ge", "4c", 0, 0.4211, 0.25], ["Ge", "4c", 0, 0.5738, 0.25], ["Ge", "8f", 0, 0.1967, 0.6017]], "relaxed_in": "r²SCAN", "starting_structure": "a calculated one from the Open Quantum Materials Database", "slab": {"atoms": 64, "thickness_A": 17.7, "surface_cell": {"a": 8.29, "b": 8.89, "gamma": 105.6}}}, "ground_state": {"method": "r²SCAN", "program": "dft", "energy_above_hull_meV_per_atom": 0, "magnetic_order": "none"}, "notes_on_the_results": {"notes": ["Relaxing moves Ge atoms by up to 1.2 Å, so the values are of a face that has rearranged, and may no longer end as it was cut.", "Another cut of this face gives 1.18 J/m², as the mean of its two sides."]}, "run_times": {"this_property": ["The learned potential PET-OMat, first guess at the structure, which DFT may not use (16 atoms): 9 s on 4 vCPUs (AMD EPYC).", "The learned potential PET-OMat, screening and relaxations of candidate slabs, 4 runs (at most 112 atoms): from 43 s (1 face) to 3.8 min (15 faces) on 16 vCPUs, summing to 6.5 min.", "r²SCAN relaxation in a fixed cell, 5 runs (cell with vacuum): from 65 s (32 atoms, 45 k-points, 5 steps) to 3.7 min (64 atoms, 25 k-points, 6 steps) on 16 vCPUs, summing to 11 min.", "r²SCAN single point, 10 runs: from 43 s (16 atoms, 728 k-points) to 3.7 min (64 atoms, 49 k-points, cell with vacuum) on 16 vCPUs, summing to 17 min.", "Together these used 9.0 vCPU-hours.", "These runs were for 5 cuts of its faces together."]}}